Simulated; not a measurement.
{"formula": "Y8Co5", "space_group": "P2_1/c", "property": "electric field gradients and quadrupole couplings", "method": {"name": "r²SCAN", "program": "dft", "known_error": "In our tests on 74 crystals, none a known magnet or with a U, 83 quadrupole couplings lay typically 10% from the measured ones, but small ones can be far off, and in four salts with nearly degenerate d orbitals Fe's Mössbauer splittings were mostly 1.6 to 3 times too large."}, "notes": ["The gradients are for atoms at rest. Vzz is the tensor's principal value of largest size. A coupling is the size of eQVzz/h, for the isotope's tabulated quadrupole moment Q (Stone, IAEA, INDC(NDS)-0833, 2021). A site's number counts its element's sites in the structure's order.", "The gradients are those of the magnetic state, whose order, uneven filling of the orbitals or slight distortion can give a site a gradient or an asymmetry that the structure's symmetry forbids. Where it makes a site's atoms differ, the largest is given. An NQR line leaves out the hyperfine field of that order, which would split it.", "The remaining notes are on the crystal's structure and ground state.", "r²SCAN puts the magnetic metals Cr, Fe and Co too low in energy beside many of their compounds, so one that has been made can seem unstable, most of all where that element is among its competing phases.", "r²SCAN can give a metal moments that are too large, or that the real one lacks, and can choose the wrong order."], "caution": "Some of these results are doubtful; see the notes after them.", "values": {"sites": {"Y1": {"Vzz_1e21_V_per_m2": -6.0, "asymmetry": 0.63}, "Y2": {"Vzz_1e21_V_per_m2": 5.57, "asymmetry": 0.55}, "Y3": {"Vzz_1e21_V_per_m2": -5.62, "asymmetry": 0.27}, "Y4": {"Vzz_1e21_V_per_m2": -7.22, "asymmetry": 0.26}, "Y5": {"Vzz_1e21_V_per_m2": -5.08, "asymmetry": 0.67}, "Y6": {"Vzz_1e21_V_per_m2": 5.84, "asymmetry": 0.72}, "Y7": {"Vzz_1e21_V_per_m2": -5.38, "asymmetry": 0.56}, "Y8": {"Vzz_1e21_V_per_m2": -5.77, "asymmetry": 0.8}, "Co1": {"Vzz_1e21_V_per_m2": -3.59, "asymmetry": 0.26, "Vzz_axis": "at 87° to its shortest bond (to Co)", "isotope": "59Co", "quadrupole_coupling_size_MHz": 36.5, "highest_NQR_line_MHz": 7.76}, "Co2": {"Vzz_1e21_V_per_m2": -2.4, "asymmetry": 0.37, "Vzz_axis": "at 66° to its shortest bond (to Co)", "isotope": "59Co", "quadrupole_coupling_size_MHz": 24.3, "highest_NQR_line_MHz": 5.14}, "Co3": {"Vzz_1e21_V_per_m2": 2.62, "asymmetry": 0.86, "Vzz_axis": "at 39° to its shortest bond (to Co)", "isotope": "59Co", "quadrupole_coupling_size_MHz": 26.6, "highest_NQR_line_MHz": 5.25}, "Co4": {"Vzz_1e21_V_per_m2": 3.58, "asymmetry": 0.39, "Vzz_axis": "at 57° to its shortest bond (to Co)", "isotope": "59Co", "quadrupole_coupling_size_MHz": 36.4, "highest_NQR_line_MHz": 7.68}, "Co5": {"Vzz_1e21_V_per_m2": 3.38, "asymmetry": 0.64, "Vzz_axis": "at 46° to its shortest bond (to Co)", "isotope": "59Co", "quadrupole_coupling_size_MHz": 34.3, "highest_NQR_line_MHz": 7.03}}}, "structure": {"cell": {"a": 7.119, "b": 7.251, "c": 24.562, "beta": 101.61}, "sites": [["Y", "4e", -0.0025, 0.1807, 0.1656], ["Y", "4e", 0.134, 0.0157, 0.5651], ["Y", "4e", 0.1798, 0.6899, 0.197], ["Y", "4e", 0.2246, 0.1573, 0.9431], ["Y", "4e", 0.3269, 0.1807, 0.8002], ["Y", "4e", 0.307, 0.5438, 0.5828], ["Y", "4e", 0.3571, 0.686, 0.9626], ["Y", "4e", 0.478, 0.6754, 0.8249], ["Co", "4e", 0.0173, 0.6432, 0.4834], ["Co", "4e", 0.1273, 0.5216, 0.7734], ["Co", "4e", 0.1724, 0.0517, 0.364], ["Co", "4e", 0.3435, 0.0265, 0.2188], ["Co", "4e", 0.4839, 0.1079, 0.4051]], "relaxed_in": "r²SCAN", "starting_structure": "a measured one from the Crystallography Open Database"}, "ground_state": {"method": "r²SCAN", "program": "dft", "energy_above_hull_meV_per_atom": 42, "magnetic_order": "antiferromagnetic"}, "notes_on_the_results": {"notes": ["By Löwdin's projections, Co1's d orbitals hold 7.90 electrons, and dxy + dx²−y² − (dxz + dyz)/2 − dz² is −0.09, with z along the axis of Vzz; Co4's d orbitals hold 7.90 electrons, and dxy + dx²−y² − (dxz + dyz)/2 − dz² is 0.00, with z along the axis of Vzz; Co5's d orbitals hold 7.89 electrons, and dxy + dx²−y² − (dxz + dyz)/2 − dz² is +0.09, with z along the axis of Vzz. These counts move charge from anions to cations, so they compare only between sites with like neighbours, and to about 0.03 electron. A positive imbalance makes Vzz more positive, but uneven p orbitals, which aren't counted, often outweigh it.", "At Y1, Y2, Y3, Y4, Y5, Y6, Y7 and Y8, a coarser mesh of k-points may change the gradient by up to a quarter, or by 0.04 × 10²¹ V/m² where it is small.", "Where the asymmetry is near 1, Vzz's sign and axis say little."]}, "run_times": {"this_property": ["r²SCAN single point with electric field gradients (52 atoms, 105 k-points, spin-polarised): 27 min on 32 vCPUs (AMD EPYC).", "r²SCAN single point with electric field gradients (52 atoms, 50 k-points, spin-polarised): 14 min on 16 vCPUs (AMD EPYC).", "r²SCAN single point (52 atoms, 84 k-points, spin-polarised): 17 min on 32 vCPUs (AMD EPYC).", "Together these used 27 vCPU-hours."]}}